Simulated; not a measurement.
{"formula": "PbCd2Br6", "space_group": "C2/m", "property": "band gap", "method": {"name": "HSE06, without phonons or spin–orbit coupling, but for the values that name the coupling", "program": "dft", "known_error": "In our tests on 31 oxides and halides of Zn, Cd, Ga, In, Ge, Sn or Sb, HSE06's gap was nearly always narrower than the measured one, by 0.55 eV on average."}, "notes": ["HSE06's band edges were sought on its k-mesh, at points where the ground state's bands lie at or near their edges, and where its own levels pointed to a narrower gap. So a place that symmetry doesn't fix is usually taken from those bands, and is only rough.", "The change that spin–orbit coupling makes to the gap is from HSE06 made self-consistent with it.", "In our tests on five halides of Tl or Pb, HSE06's gap with the coupling was 0.4 to 1.0 eV narrower than the measured one.", "Coordinates of k are in the reciprocal axes of the conventional cell."], "structure": {"cell": {"a": 17.142, "b": 4.09, "c": 8.072, "beta": 99.1}, "sites": [["Pb", "2a", 0, 0, 0], ["Cd", "4i", 0.3301, 0, 0.6578], ["Br", "4i", 0.1669, 0, 0.5796], ["Br", "4i", 0.1774, 0, 0.1074], ["Br", "4i", 0.4942, 0, 0.7249]], "relaxed_in": "r²SCAN+rVV10", "starting_structure": "a calculated one from the Alexandria database"}, "values": {"band_gap_eV": 3.63, "gap_type": "indirect", "valence_top_at": "near k = (0, 0.11, 0.5)", "conduction_bottom_at": "Γ", "least_direct_gap_eV": 4.16, "least_direct_gap_at": "near k = (0.02, 0, 0.31)", "band_gap_with_spin_orbit_eV": 3.53, "least_direct_gap_with_spin_orbit_eV": 3.76}, "ground_state": {"method": "r²SCAN+rVV10", "program": "dft", "energy_above_hull_meV_per_atom": 26, "band_gap_eV": 3.09, "band_gap_with_spin_orbit_eV": 3.03, "magnetic_order": "none"}, "run_times": {"this_property": ["HSE06 single point with band energies (9 atoms, 25 k-points, bands at 7 k-points): 10 s on 16 vCPUs (AMD EPYC).", "HSE06 single point with band energies (9 atoms, 15 k-points, bands at 4 k-points): 37 s on 16 vCPUs (Intel Xeon).", "HSE06+SOC single point with band energies (9 atoms, 15 k-points, bands at 4 k-points): 1.8 min on 16 vCPUs (Intel Xeon).", "Together these used 41 vCPU-minutes."]}}